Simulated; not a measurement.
{"step": "SiCl3OC(CH3)(CHC(CH3)(O))* → acac* + SiCl3*", "abbreviations": {"acac": "acetylacetonate, C5H7O2"}, "face": "NiSi(111)", "about": "Part of a network of reactions for the thermal atomic layer deposition of NiSi on itself. The slab was cut from the crystal at rev-vdW-DF2's lattice (a = 5.156, b = 3.364, c = 5.600 Å), and is 8.2 Å thick, with its lowest 57% of atoms held and Ni and Si outermost. In rev-vdW-DF2 it had the lowest surface energy, by only 1 to 3%, of 39 endings of 9 low-index faces that aren't polar, each in its smallest cell, at chemical potentials midway between those of the film's equilibria with its two neighbouring solids. In rev-vdW-DF2's tests of this slab with Cl, CO and an adatom, a finer k-mesh than the energies' moved an energy of adsorption by up to 0.01 eV (0.8%), a wider cell (where the site was the same) by 0.009 eV (0.7%), and more held layers by 0.03 eV (2.3%), where the percentages are of those energies' mean size.", "method": "Plane-wave PAW DFT in our DFT code. rev-vdW-DF2 made the structures and vibrations, from starts that learned potentials proposed, and r²SCAN+rVV10, optB88-vdW and RPBE are single points on those structures. optB88-vdW is close kin to rev-vdW-DF2, so their agreement shows little, and RPBE has no dispersion, so it binds large fragments too weakly. A star marks what is adsorbed. Each fragment is alone in its cell on a clean face, where a film that grows is crowded and rough. Energies are electronic, with no zero-point energy unless they say so. The slab is Ni56Si64, with its lowest 68 atoms held, in a cell of 1.54 nm² by 27.5 Å, with a dipole correction. Its k-mesh is 2×2 shifted for structures and 3×3 shifted for energies, which are extrapolated from a Gaussian smearing of 0.2 eV. Each energy had a search for lower electronic states. rev-vdW-DF2's also tested for a magnet, and the other methods have spin only where it found one. Wavenumbers are with the slab held still, so by the reduced mass the stretch of a bond to one of its atoms is too low, by up to about half where that atom is much the lighter. Reactants and products are each at their lowest found, and apart, from runs that aren't among those timed here. For a metal complex that any cycle doses, a whole silane, H2, O2, O3 and N2O, that is only among the forms in which it lands from the gas. Free molecules and solids were relaxed in rev-vdW-DF2 too, in cells and meshes of their own, and each method has one cutoff for them and the slab. Atoms count as bonded within 1.22 times the sum of their covalent radii plus 0.1 Å, and hollows of different stacking aren't told apart.", "search": "The learned potential PET-MAD began 18 scans and 40 guesses with the bonds half made, and refined the lowest, which it also tried at 24 other places. Another learned potential climbed from 32 copies of the lowest tops. DFT tried 1 of the lowest paths, and a lower one may exist. Moves between sites and conformers are taken to be faster than the step. One calculator jumped between all these structures, which is the likely cause of any warning on its trajectory's energy.", "known_errors": ["Against 15 barriers of small molecules on Ru, Rh, Ir and NiAl, derived from measurements (three are those of functionals that match molecular beams, one of them RPBE), the mean absolute error was 0.41 eV (46% of the mean size) in rev-vdW-DF2, 0.50 (55%) in r²SCAN+rVV10, 0.35 (39%) in optB88-vdW and 0.16 (18%) in RPBE. On average rev-vdW-DF2 put the 7 from the gas 0.56 eV (77%) too low, the 5 splittings on the surface 0.29 eV (31%) too low and the 3 recombinations 0.28 eV (22%) too high. In rev-vdW-DF2, 29 differences between them of over 0.2 eV (0.87 on average) were 58% off, and 86% had the right sign. So rev-vdW-DF2 missed our pass mark (0.2 eV and 25%, with differences under 50% off and 85% right in sign). RPBE met it. Trends between faces are barely tested. No measured case had a halogen, a precursor or a large ligand, or was on Mo or a silicide.", "A random 162 steps were searched again on PET-MAD alone, about three times as hard and from another seed. In rev-vdW-DF2 its top was over 0.1 eV lower (about 14% of a typical barrier) in 24, and that much higher in 11. Only 10 of the lower ones were converged saddles that lead to the products, and those were at most 0.5 eV lower.", "As a test of the program alone, VASP made r²SCAN+rVV10 single points on the same structures for 1099 steps of smaller fragments without spin. Its barriers differed from our DFT code's by a mean 0.004 eV (0.6% of their mean size), and by at most 0.03."], "outcome": "On the lowest proposed path DFT couldn't converge this step's saddle, so the barrier is only an estimate, which may be too high or too low. The top is no stationary point: DFT relaxed it with its reacting coordinates held where PET-MAD's path was highest, and with springs on any other bond within the adsorbate that was about to part. ", "reaction_energy_eV": {"rev-vdW-DF2": -0.86, "r²SCAN+rVV10": -0.97, "optB88-vdW": -0.76, "RPBE": -0.89, "range": "0.21 eV, 24% of their mean size (0.21 eV without RPBE)", "signs": "agree"}, "in_rev-vdW-DF2": {"apart": {"SiCl3OC(CH3)(CHC(CH3)(O))*": "O to 1 Si; C to 1 Si", "acac*": "O to 1 Si (×2); C to 1 Si", "SiCl3*": "Si to 1 Si"}, "at_the_top": {"bonds_to_the_slab_Å": {"C5–Si(s)": [1.98], "O6–Si(s)": [1.68], "C7–Si(s)": [2.21], "Si15–Si(s)": [2.64]}, "own_bonds_Å": {"C1–C5": 1.53, "C5–O6": 1.45, "C5–C7": 1.54, "C7–C9": 1.43, "C9–C10": 1.48, "C9–O14": 1.32, "O14–Si15": 1.78, "Si15–Cl16": 2.14, "Si15–Cl17": 2.11, "Si15–Cl18": 2.16}, "bader_charge_e": -1.75, "bader_charges_e": {"C1": 0.03, "C5": -0.07, "O6": -1.3, "C7": -0.3, "C9": 0.66, "C10": 0.0, "O14": -1.33, "Si15": 2.44, "Cl16": -0.71, "Cl17": -0.72, "Cl18": -0.72}, "work_function_eV": {"clean": 4.92, "with_it": 5.04}, "largest_move_of_a_slab_atom_Å": 0.22, "wavenumbers_cm-1": "18i 34 45 57 71 100 108 121 133 152 170 177 191 205 219 244 253 282 326 351 388 399 439 465 493 504 565 607 660 803 874 903 917 965 992 1026 1060 1098 1149 1290 1332 1345 1356 1399 1417 1425 1431 2926 2941 2961 2984 3004 3035 3067"}}, "notes": ["SiCl3OC(CH3)(CHC(CH3)(O))* is taken as it lands from the gas, with no full bond from its Si to the slab. A form with one may be much lower, and may be the one in which it lands on another face.", "Whatever has over nine atoms other than H is in a wider cell than the rest. Each energy is taken against its own cell's clean slab."], "run_times": ["a search for a fragment's poses with the learned potential PET-MAD (138 atoms): 1,641 s on 16 vCPUs (AMD EPYC).", "a search for a step's saddles with the learned potential PET-MAD (138 atoms): 3,666 s on 16 vCPUs (Intel Xeon).", "rev-vdW-DF2 search for a saddle and its ends in our DFT code, with the learned potential PET-MAD choosing the steps (138 atoms): 8,189 s on 16 vCPUs (AMD EPYC).", "rev-vdW-DF2 relaxation of a slab in our DFT code (120 atoms): 55 s on 16 vCPUs (AMD EPYC).", "rev-vdW-DF2 single point on a slab in our DFT code, with a search for lower electronic states, 3 runs (120 to 138 atoms): 36 to 869 s each on 16 vCPUs (AMD EPYC).", "r²SCAN+rVV10 single point on a slab in our DFT code, with a search for lower electronic states, 2 runs (120 to 138 atoms): 214 to 327 s each on 16 vCPUs (AMD EPYC).", "optB88-vdW single point on a slab in our DFT code, with a search for lower electronic states, 2 runs (120 to 138 atoms): 69 to 97 s each on 16 vCPUs (AMD EPYC).", "RPBE single point on a slab in our DFT code, with a search for lower electronic states, 2 runs (120 to 138 atoms): 54 to 91 s each on 16 vCPUs (AMD EPYC).", "searches for saddles and their ends with a learned potential, and not DFT (138 atoms): 34 s on one shared H100.", "rev-vdW-DF2 force constants of an adsorbate by finite differences in our DFT code, 3 runs (138 atoms): 1,198 to 2,998 s each on 16 vCPUs (AMD EPYC, Intel Xeon)."]}